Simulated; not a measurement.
{"formula": "RhAs2", "space_group": "P2_1/c", "property": "Bader charges", "method": {"name": "r²SCAN, with Bader's analysis of the density", "program": "our DFT code", "known_error": "In our tests on over 100 crystals, our DFT code's and VASP's mean charges of an element differed by 0.01 e in the median, and by about 0.3 e at most, in perchlorates, where our DFT code's match a calculation with all the electrons."}, "notes": ["Sites are numbered by element in the order of the structure's list, and are given only where an element's atoms differ by 0.05 e or more.", "A Bader charge is not an oxidation state: in a salt it's usually smaller, and in an alloy it also counts how the atoms share the space.", "Our own script averages the atoms' charges, and gives any maximum of the density on a bond between two like atoms of a non-metal or metalloid to those atoms."], "caution": "The crystal's structure or ground state is in some doubt; see the notes after the results.", "values": {"mean_charges_e": {"Rh": -0.12, "As": 0.06}, "charges_of_unlike_sites_e": {"As1": 0.09, "As2": 0.04}, "mean_basin_volumes_Å3": {"Rh": 16.1, "As": 18.1}}, "structure": {"cell": {"a": 6.092, "b": 6.105, "c": 6.178, "beta": 114.18}, "sites": [["Rh", "4e", 0.2277, 0.0009, 0.2114], ["As", "4e", 0.1615, 0.1291, 0.8182], ["As", "4e", 0.3434, 0.6274, 0.1311]], "relaxed_in": "r²SCAN", "starting_structure": "a calculated one from the Materials Project"}, "ground_state": {"method": "r²SCAN", "program": "our DFT code", "energy_above_hull_meV_per_atom": 0, "magnetic_order": "none"}, "notes_on_the_results": {"notes": ["The remaining notes are on the crystal's structure and ground state.", "An estimate puts this formula's other structure higher. It rests on a stored DFT result in ABINIT's r²SCAN, shifted by a fit to the scale of our DFT code's r²SCAN. Only the shift depends on a structure that a learned potential relaxed.", "In r²SCAN, a gap as narrow as this crystal's is often half the real one, or less."]}, "run_times": {"this_property": ["Our DFT code, r²SCAN single point with Bader charges (12 atoms, 180 k-points): 43 s on 4 vCPUs (Intel Xeon)."]}}